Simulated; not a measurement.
{"formula": "SrMnO2Cl", "space_group": "Cmcm", "property": "band gap", "method": {"name": "HSE06, without phonons or spin–orbit coupling", "program": "dft", "known_error": "In our tests on 44 magnetic insulators of 3d metals, HSE06 missed the measured gap, mostly an edge of absorption, by 0.7 eV on average, and was usually too wide."}, "notes": ["Whether the gap is direct is judged in the zone of the magnetic cell, which is twice as large as the crystal's primitive cell and folds its bands.", "Excitations within a partly filled d shell can absorb light far below this gap.", "The remaining notes are on the crystal's structure and ground state.", "r²SCAN+U can choose the wrong magnetic order, or give one to a crystal that really has none."], "values": {"band_gap_eV": 4.93, "gap_type": "indirect", "least_direct_gap_eV": 5.02, "sizes_of_the_largest_moments_within_atomic_spheres_μB": {"Mn": 3.21}}, "structure": {"cell": {"a": 5.709, "b": 11.847, "c": 5.445}, "sites": [["Sr", "4c", 0, 0.1216, 0.25], ["Mn", "4c", 0, 0.4936, 0.25], ["O", "8e", 0.273, 0, 0], ["Cl", "4c", 0, 0.7414, 0.25]], "relaxed_in": "r²SCAN+U (U = 1.7 eV on Mn)", "starting_structure": "a calculated one from the Alexandria database"}, "ground_state": {"method": "r²SCAN+U", "program": "dft", "energy_above_hull_meV_per_atom": 0, "band_gap_eV": 3.56, "magnetic_order": "antiferromagnetic"}, "run_times": {"this_property": ["HSE06 single point with band energies (20 atoms, 18 k-points, bands at 7 k-points, spin-polarised): 33 s on 16 vCPUs (AMD EPYC)."]}}